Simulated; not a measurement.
{"formula": "Cs3RbCu2F9", "space_group": "P-3m1", "property": "effective masses", "method": {"name": "r²SCAN without spin–orbit coupling or phonons, as the bare bands' conductivity masses, averaged over each edge's carriers at 300 K", "program": "The DFT code and BoltzTraP2 26.3.1"}, "notes": ["A carrier's mass is the harmonic mean over directions.", "The distance to the next band is the least at one k-point, among the states within 0.1 eV of the edge.", "The masses are averaged over magnetic domains.", "The moments are held in their order, which a real crystal may have lost at 300 K. Another order, even of nearly the same energy, can halve or double a heavy mass.", "Values are capped at 50 mₑ. A heavier mass is only rough, and the interpolation's noise can make it far too light.", "The remaining notes are on the crystal's structure and ground state.", "r²SCAN can choose the wrong magnetic order, or give one to a crystal that really has none."], "caution": "Some of these results are doubtful; see the notes after them.", "values": {"electron_mass_mₑ": "over 50", "electron_masses_by_direction_mₑ": {"in the ab plane": 38, "along c": "over 50"}, "electron_density_of_states_mass_mₑ": 14, "effective_density_of_conduction_states_at_300_K_per_cm3": 1.3e+21, "distance_to_the_next_conduction_band_of_its_spin_eV": 0.17, "hole_mass_mₑ": 43, "hole_masses_by_direction_mₑ": {"in the ab plane": 40, "along c": 49}, "hole_density_of_states_mass_mₑ": 16, "effective_density_of_valence_states_at_300_K_per_cm3": 1.6e+21, "distance_to_the_next_valence_band_of_its_spin_eV": 0.97}, "structure": {"cell": {"a": 6.173, "c": 7.857}, "sites": [["Cs", "1a", 0, 0, 0], ["Cs", "2d", "1/3", "2/3", 0.3322], ["Rb", "1b", 0, 0, 0.5], ["Cu", "2d", "1/3", "2/3", 0.8599], ["F", "3e", 0.5, 0, 0], ["F", "6i", 0.1889, 0.8111, 0.7174]], "relaxed_in": "r²SCAN", "starting_structure": "a calculated one from the Alexandria database"}, "ground_state": {"method": "r²SCAN", "program": "dft", "energy_above_hull_meV_per_atom": 47, "magnetic_order": "antiferromagnetic"}, "notes_on_the_results": {"notes": ["Electrons: 37.6 mₑ in the ab plane and 330 along c, with a harmonic mean of 53. Their density-of-states mass, with all bands and valleys, is 14.2 mₑ. At the edge's own wavevector, the next band of its spin lies 0.38 eV higher. Among the states within 0.1 eV of the edge, that vertical distance falls to about 0.17 eV.", "The gap of these bands, 0.51 eV, is well under HSE06's, 0.87, but HSE06 can overstate the gaps of such compounds, so either may be the nearer.", "The real crystal may be a metal, without these band edges.", "The magnetic cell is twice as large as the crystal's primitive cell. That folds the bands, so the next band can be the same one, brought from another wavevector.", "The remaining notes are on the crystal's structure and ground state.", "In its magnetic order, a distortion strains the crystal by up to 2.2% and shifts atoms by up to 0.06 Å, which is averaged out in the structure that is given.", "Without a U, the gap in r²SCAN of a compound with moments on an open d shell can be several times too narrow."], "on_the_method": {"known_error": "We have no test on magnets or on bands as narrow as its electrons' and holes', whose masses depend strongly on the functional, and whose real carriers often hop as small polarons."}}, "run_times": {"this_property": ["r²SCAN single point with band energies, 5 runs (30 atoms, 72 k-points, spin-polarised): from 17 s (bands at 1 k-point) to 4.7 min (bands at 320 k-points) on 16 vCPUs (Intel Xeon), summing to 11 min.", "BoltzTraP2, band interpolation and Boltzmann transport (30 atoms, 8 bands, 50 irreducible k-points): 3 s on 4 vCPUs (AMD EPYC).", "Together these used 2.9 vCPU-hours."]}}